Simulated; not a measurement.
{"formula": "Li7IrO6", "space_group": "R3", "property": "Mössbauer parameters", "of": {"nucleus": "193Ir"}, "method": {"name": "r²SCAN", "program": "dft", "known_error": "These runs use the DFT code's usual PAW data, as the ground state did."}, "notes": ["The hyperfine field rests on the calculated magnetic order, leaves out its orbital and dipolar parts, which can be as large, and isn't given as a value. It has hardly been tested at this nucleus, and may be several times off.", "Spin–orbit coupling is left out, which can move the gradients at and beside Ir. In our tests it moved some heavy elements' by next to nothing, and Bi's in Bi₂Se₃ by over half.", "The gradients are those of the magnetic state, whose order, uneven filling of the orbitals or slight distortion can give a site a gradient or an asymmetry that the structure's symmetry forbids.", "The gradient at Ir depends on how its open d shell is filled, which spin–orbit coupling, left out here, can change. In our tests on four salts of Fe with nearly degenerate d orbitals, the splittings were mostly 1.6 to 3 times too large.", "The remaining notes are on the crystal's structure and ground state.", "The magnetic orders were compared without spin–orbit coupling, which is strong on Ir, and can change which is lowest.", "r²SCAN can choose the wrong magnetic order, or give one to a crystal that really has none."], "caution": "The crystal's structure or ground state is in some doubt; see the notes after the results.", "values": {"sites": {"Ir": {"isomer_shift_mm_per_s": -0.04, "quadrupole_splitting_mm_per_s": 3.97, "Vzz_1e21_V_per_m2": 25.6, "asymmetry": 0.2, "Vzz_axis": "at 16° to its shortest bond (to O)", "contact_hyperfine_field_T": null}}}, "structure": {"cell": {"a": 5.52, "c": 14.197}, "sites": [["Li", "3a", 0, 0, 0], ["Li", "9b", 0.0102, 0.6229, 0.4564], ["Li", "9b", 0.0116, 0.2848, 0.5682], ["Ir", "3a", 0, 0, 0.3461], ["O", "9b", 0.0461, 0.3743, 0.0944], ["O", "9b", 0.0528, 0.7007, 0.9317]], "relaxed_in": "r²SCAN", "starting_structure": "a calculated one from the Open Quantum Materials Database"}, "ground_state": {"method": "r²SCAN", "program": "dft", "energy_above_hull_meV_per_atom": 34, "magnetic_order": "antiferromagnetic"}, "notes_on_the_results": {"notes": ["The parameters are for atoms at rest. Velocities are for the γ ray of 73 keV. The splitting has the sign of eQVzz, for the ground level's tabulated quadrupole moment Q of +751 mb (Stone, IAEA, INDC(NDS)-0833, 2021).", "At Ir the calculation gives a contact hyperfine field of size 62.6 T.", "By Löwdin's projections in the DFT code, Ir's d orbitals hold 6.81 electrons, and dxy + dx²−y² − (dxz + dyz)/2 − dz² is +0.50, with z along the axis of Vzz. These counts move charge from anions to cations, so they compare only between sites with like neighbours, and to about 0.03 electron. A positive imbalance makes Vzz more positive, but uneven p orbitals, which aren't counted, often outweigh it.", "The isomer shift is against Ir metal, from the density at the nucleus by a straight line that is fitted to the measured shifts of 7 sites. So few sites make the known error itself unsure, and five of them are complex ions, which we calculated in salts of our own choice.", "The remaining notes are on the crystal's structure and ground state.", "In its magnetic order, a distortion strains the crystal by up to 1.8% and shifts atoms by up to 0.07 Å, which is averaged out in the structure that is given.", "Without a U, the gap in r²SCAN of a compound with moments on an open d shell can be several times too narrow.", "By the formula's charges, its Ir has four 5d electrons, and in an octahedron spin–orbit coupling usually leaves such an ion with no moment (J = 0). So the real crystal may well have no moments on Ir, and no order of them. In our tests K₂OsBr₆ and Ba₂YIrO₆ kept their moments even with the coupling, though both are really non-magnetic (Warzanowski et al., doi:10.1103/PhysRevB.108.125120, 2023; and Hammerath et al., arXiv:1707.06027, 2017)."]}, "run_times": {"this_property": ["r²SCAN single point with electric field gradients (28 atoms, 150 k-points, spin-polarised): 68 s on 16 vCPUs (Intel Xeon).", "r²SCAN single point (28 atoms, 150 k-points, spin-polarised): 2.0 min on 16 vCPUs (Intel Xeon).", "Together these used 50 vCPU-minutes."]}}